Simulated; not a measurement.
{"formula": "Li2SrCrN3", "space_group": "Pbca", "property": "band gap", "method": {"name": "HSE06, without phonons or spin–orbit coupling, but for the values that name the coupling", "program": "dft", "known_error": "In our tests on eight compounds of Cr, Fe, Co or Ni without moments, HSE06's gap was always wider than the measured one, by 0.5 to 2.3 eV, about as much as it lay above plain r²SCAN's."}, "notes": ["HSE06's band edges were sought on its k-mesh, at points where the ground state's bands lie at or near their edges, and where its own levels pointed to a narrower gap. So a place that symmetry doesn't fix is usually taken from those bands, and is only rough.", "Coordinates of k are in the reciprocal axes of the conventional cell."], "values": {"band_gap_eV": 2.31, "gap_type": "direct", "valence_top_at": "near k = (0, 0, 0.17)", "conduction_bottom_at": "near k = (0, 0, 0.17)", "least_direct_gap_eV": 2.31, "band_gap_with_spin_orbit_eV": 2.31}, "structure": {"cell": {"a": 7.322, "b": 10.484, "c": 9.086}, "sites": [["Li", "8c", 0.0953, 0.2204, 0.1155], ["Li", "8c", 0.2095, 0.1843, 0.3779], ["Sr", "8c", 0.0833, 0.5827, 0.6904], ["Cr", "8c", 0.1043, 0.5823, 0.0479], ["N", "8c", 0.0723, 0.6548, 0.2165], ["N", "8c", 0.1029, 0.0956, 0.5672], ["N", "8c", 0.2098, 0.1274, 0.9511]], "relaxed_in": "r²SCAN", "starting_structure": "a measured one from the Crystallography Open Database"}, "ground_state": {"method": "r²SCAN", "program": "dft", "energy_above_hull_meV_per_atom": 0, "band_gap_eV": 1.2, "magnetic_order": "none"}, "notes_on_the_results": {"notes": ["The valence bands are as high at Γ, to within 0.01 eV.", "Spin–orbit coupling doesn't change the gap in r²SCAN on this structure, and so is taken not to change HSE06's."]}, "run_times": {"this_property": ["HSE06 single point with band energies (56 atoms, 24 k-points, bands at 5 k-points): 57 s on 32 vCPUs (AMD EPYC).", "r²SCAN+SOC single point with band energies (56 atoms, 16 k-points, with a search for the band edges over many further k-points): 38 s on 16 vCPUs (AMD EPYC).", "Together these used 41 vCPU-minutes.", "Of these, the runs added for a study of the band edges with spin–orbit coupling (methods run: r²SCAN+SOC) used 10 vCPU-minutes.", "A calculation may also rest on runs that weren't added for it."]}}